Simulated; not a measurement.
{"formula": "K3TlMn2Br8", "space_group": "P-3m1", "property": "refractive index and optical absorption", "method": {"name": "r²SCAN+U+rVV10 by independent particles, moved to HSE06's gap, without excitons, local fields, phonons or spin–orbit coupling", "program": "dft", "known_error": "We have no test on magnets, and in our tests on 54 other crystals with direct gaps over 1.2 eV, it missed the refractive index measured below the gap by 3% on average."}, "notes": ["In a magnet one shift for all transitions is crude, and those within an ion's own shell, which colour many such crystals, are missing. If p, d or f levels of Tl form a band edge, spin–orbit coupling mixes them, which can brighten a weak or forbidden transition, though not one that parity forbids, and can shrink the spread between polarisations.", "Spin–orbit coupling, which is left out, narrows the band gap by an estimated 0.24 eV, and may move the onsets by as much.", "The onsets share the error of HSE06's gap. In our tests on 44 magnetic insulators of 3d metals, HSE06 missed the measured gap, mostly an edge of absorption, by 0.7 eV on average, and was usually too wide.", "The remaining notes are on the crystal's structure and ground state.", "In our tests on five chlorides and bromides, the gap in r²SCAN with a U was up to 1.5 eV too narrow.", "With spin–orbit coupling a gap in r²SCAN+U+rVV10 is usually too narrow, so it needn't be nearer the real one than the gap without.", "r²SCAN+U+rVV10 can choose the wrong magnetic order, or give one to a crystal that really has none."], "values": {"refractive_index_at_long_wavelengths": 1.75, "electronic_permittivity": 3.07, "refractive_index_at_589_nm": 1.8, "refractive_index_at_589_nm_by_polarisation": {"across c": 1.78, "along c": 1.84}, "birefringence_at_long_wavelengths": 0.056, "birefringence_at_589_nm": 0.06, "abbe_number": 23, "onset_of_direct_absorption_at_1_per_μm_eV": 4.5, "onset_above_band_gap_eV": 0.05, "onset_of_direct_absorption_at_10_per_μm_eV": 4.53, "direct_absorption_at_589_nm_per_μm": 0, "efficiency_of_an_ideal_solar_cell_0.5_μm_thick_by_direct_absorption_percent": 0.0}, "structure": {"cell": {"a": 8, "c": 9.314}, "sites": [["K", "1a", 0, 0, 0], ["K", "2d", "1/3", "2/3", 0.433], ["Tl", "1b", 0, 0, 0.5], ["Mn", "2d", "1/3", "2/3", 0.8407], ["Br", "2d", "1/3", "2/3", 0.1011], ["Br", "6i", 0.1714, 0.8286, 0.7175]], "relaxed_in": "r²SCAN+U+rVV10 (U = 1.7 eV on Mn)", "starting_structure": "a calculated one from the Alexandria database"}, "ground_state": {"method": "r²SCAN+U+rVV10", "program": "dft", "energy_above_hull_meV_per_atom": 126, "magnetic_order": "antiferromagnetic"}, "notes_on_the_results": {"notes": ["Every transition is moved up by 0.54 eV, which makes the least direct gap 4.50 eV, as in HSE06. The band gap in HSE06 is 4.45 eV, and without phonons nothing is absorbed between the two.", "The transition across r²SCAN+U+rVV10's least direct gap, at M, is weak: its Kane energy 2|p|²/m is 0.80 eV, as a mean over polarisations (1.1 across c and 0.12 along c). The first transition at that point whose mean Kane energy is 1 eV or more lies 1.52 eV higher. But absorption is strong just above that gap, so the transition across the least direct gap doesn't describe the edge.", "Some polarisation reaches 1 per μm at 4.50 eV, and at 4.70 eV all of them do, a spread of 0.20 eV. By axis, it is first reached at 4.50 eV across c and 4.70 eV along c.", "Up to 12 eV, the mean ε₂, smoothed by 0.1 eV, has peaks of 3.3 at 6.0 eV and 3.6 at 9.0 eV."]}, "run_times": {"this_property": ["HSE06 single point with band energies (14 atoms, 18 k-points, bands at 2 k-points, spin-polarised): 61 s on 16 vCPUs (Intel Xeon).", "r²SCAN+U+rVV10 single point with independent-particle optics (14 atoms, 100 k-points, 161 bands, k·p interpolation between the k-points, spin-polarised): 1.7 min on 16 vCPUs (Intel Xeon).", "r²SCAN+U+rVV10 single point with independent-particle optics (14 atoms, 100 k-points, 1 k-point for the optics, 51 empty bands, spin-polarised): 92 s on 16 vCPUs (Intel Xeon).", "Together these used 69 vCPU-minutes."]}}